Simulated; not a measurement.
{"title": "A matched pair for the selective deposition of Ru: RuO₄, with SiMe₃(NMe₂) as the inhibitor, on Ru(0001) and on SiOCH", "precursor": "RuO₄ [ruthenium tetroxide]", "inhibitor": "SiMe₃(NMe₂) [(dimethylamino)trimethylsilane]", "co-reactant": "H₂ [hydrogen]", "series": ["Selective deposition: each precursor, after SiMe₃(NMe₂) [(dimethylamino)trimethylsilane], on two surfaces. The first is bare Ru(0001), and the second is methylated amorphous SiO₂ (a model of SiOCH), with 2.8 Si–CH₃ and 1.4 OH per nm²", "Selective deposition: RuO₄ [ruthenium tetroxide], after each inhibitor, on two surfaces. The first is bare Ru(0001), and the second is methylated amorphous SiO₂ (a model of SiOCH), with 2.8 Si–CH₃ and 1.4 OH per nm²"], "method": "Plane-wave PAW DFT, on periodic slabs. Learned potentials quenched any glass and proposed the poses and paths, and r²SCAN+rVV10 refined the lowest, so it gives the structures, bond lengths and charges. The other functionals' energies are single points on those structures, with hybrids only where the slab has a gap. A lower pose or path may exist, and only a few sorts of first reaction were searched. On a layer those were up to three sorts at what is left of the surface, and one attack on the inhibitor.", "known_errors": "Such calculations failed our test of whether they predict a measured selectivity. A kinetic rule, which we fixed beforehand, turned their energies into a call of growth on one surface, on the other, or with no selectivity. It was right for 22 of 50 published cases (44%), where always saying “no selectivity” is right for 25. Of the 25 selective cases it got 6 and had 3 backwards, and it called 9 of the other 25 selective. Where all the functionals agreed it was right for 19 of 38. On 24 further cases it got 11, as does that same guess. This tests the slabs, the energies and that rule together, and says nothing of any one energy's accuracy. The simpler comparisons of rates that are given here weren't tested themselves, and neither they nor the methods' agreement should be read as a forecast of whether or where a film grows. Each surface is one small, ideal patch, which is taken to stay as it is. A rate is that of the most reactive site that was found, however scarce, so a face with few such sites can seem as reactive as one with many. Steps, grain boundaries, dirt, later reactions, the precursor's decomposition in the gas and the growth of nuclei are left out, so a ratio of first steps' rates isn't a film's selectivity. This method's transition states missed our check against measurements: r²SCAN+rVV10 put 18 of 19, mostly of small molecules on silicon and metals, lower against the gas than experiments do, and was off by 0.38 eV on average (76% of their mean size, or 3.7 decades in a rate at 250 °C), and rev-vdW-DF2 by 0.30 eV (59%). A second check judged r²SCAN+rVV10's mean errors by pass marks that we fixed beforehand. Its measurements are mostly of small molecules, and its desorptions mostly of weakly bound ones, near 200 K. The 55 free-energy barriers to desorption from metals were 22% off, mostly too high, which passes, but is no better than guessing one value for all (rev-vdW-DF2 was 30% off, mostly too low, and misses). Without Au and Ag r²SCAN+rVV10's error is 32%, which would miss. The 31 on bare oxides and graphite were 18% off, which passes (rev-vdW-DF2 was 29% off, and misses). The 20 prefactors of desorption were 1.5 decades off, mostly too high, which only just passes, but is no better than guessing one value for all. The 16 free-energy barriers to a first reaction on metals were 26% off, mostly too low, which misses (rev-vdW-DF2 was 26% off, mostly too low, and misses). The 14 free-energy barriers to a layer's decomposition on metals were 51% off, mostly too high, which misses, and is no better than guessing one value for all (rev-vdW-DF2 was 50% off, and misses). The worst was four times too high, in a perfect layer that left its fragments no free site, and 3 more layers gave no value. The 10 chances that a precursor reacts at a collision were 4.2 decades off, too high in 8, which misses, and is no better than guessing one value for all (rev-vdW-DF2 was 4.0 decades off, too high in 8, and misses). About half of those references are our estimates from the dose that saturates a face, whereas the calculation is for its best site. The 12 chances that H₂ or CH₄ reacts at a collision with a metal were 1.6 decades off, too high in 12, which passes (rev-vdW-DF2 was 1.0 decades off, too high in 10, and passes). The 43 full layers' densities were 27% off, which misses. On metals the outcome was right for 42 of 43 molecules that react on heating, and 18 of 27 that leave whole, which misses. Another 5 of its slowest cases hadn't ended. No rate was checked for a precursor of Mo, Ru or Hf, on a native oxide, or for any precursor on a layer. The SiOCH slab may not be in its lowest form. ", "definitions": "Energies are electronic ones, in eV, with no zero-point term. A binding energy, a top and a reaction energy count from the surface and the molecule apart, and are negative where they lie lower. A reaction's top is its highest saddle, or what stands in for one, and its products may lie higher still. Its barrier is that top above the whole molecule's bound state, as it's given. No barrier was searched between that state and the gas or a path's start, so the desorption barrier is taken as the binding's size. A reaction's values are those of the site where its path was followed, and its product may lie lower at another. A table of the fastest reaction's rates takes each method's own fastest at each temperature. But on a layer each reaction's way in from the gas was followed too, and gives the top where it's the harder step. A layer's loss counts from the intact layer, with any co-reactant apart. It's that of one of the better-held molecules, so a weaker one may go sooner, and the last ones later. A method that has no value for it is given r²SCAN+rVV10's in the fates. Those and the uptakes are a freshly dosed layer's, before any co-reactant. A star marks what is bound to the surface, and ·H a molecule or ligand that has taken up a hydrogen.", "rates": {"about": "Rates are by transition-state theory, from each named method's energies on r²SCAN+rVV10's structures, with a value for each temperature. The spread is the range of the methods' logarithms. rev-vdW-DF2 and optB88-vdW are close kin, so their agreement shows little. Gases are ideal, with their translation, rigid rotation, symmetry number and spin. Calculated vibrations are r²SCAN+rVV10's harmonic ones, of the whole molecule and of the surface's light atoms that it engages. A small imaginary one counts as real, and any under 50 cm⁻¹ is raised to that. Vibrations from the clean face are r²SCAN+rVV10's harmonic ones for the same sort of state without the inhibitor, so they leave out any entropy that crowding takes. Estimated vibrations come from a rule of ours, which turns a gas's rigid motions into soft vibrations and is fitted to calculated ones, so their prefactors are only typical ones. On 919 calculated states, most of them outside that fit, it misses the free energy's thermal part by 12% on average (about 13-fold in a rate at 280 °C), and by far more with bulky ligands, so it's shifted to match a like calculated state where there is one. Every site is taken to cover 0.2 nm², to match the calculated one, to ignore its neighbours and to trap each molecule that strikes it while it's empty. Desorption follows from that by detailed balance. “At once” marks a constant over kT/h, about 10¹³ s⁻¹, where this theory fails and no spread is given. A reaction's rate is how fast an unreacted site is converted for good, if that were its only reaction. A product can fall back until its by-product leaves, or until a further step uses it up, which is assumed to take a second. Only the time that a site spends unreacted is counted, so a rate can exceed that step's. A reaction with no barrier, whose product lies below the bound molecule, is taken straight from the gas, with no wait as that molecule, so its rate is an upper limit. A layer's group that leaves as a molecule counts as lost only once it's in the gas. An H atom that splits off an arriving molecule on a metal is assumed not to return. The rate includes the wait for a molecule, so it can't exceed the collisions, and methods that all reach that limit may still differ on the barrier. Tunnelling, other conformers and a weakly bound molecule's free gliding are left out, so the spread isn't the whole error. These are single steps on an ideal face, and not rates of growth.", "celsius": [150, 250, 350], "pressures_Pa": {"precursor": 10, "inhibitor": 100, "co-reactant": 100}}, "surfaces": {"Ru(0001)": {"is": "bare Ru(0001)", "work_function_eV": {"r²SCAN+rVV10": 5.15}}, "SiOCH": {"is": "methylated amorphous SiO₂ (a model of SiOCH), with 2.8 Si–CH₃ and 1.4 OH per nm²", "note": "This is one patch of 1.5 nm² of one glass, whose sites differ from each other and from other patches'. It has strained small rings, and hollows about 5 Å deep. Its methyls are all on top, where a real low-k film also has them inside, and often pores.", "slab's_band_edges_from_the_vacuum_eV": {"r²SCAN+rVV10": {"highest_filled": -7.73, "lowest_empty": -1.43}, "HSE06-D3(BJ)": {"highest_filled": -8.57, "lowest_empty": -1.24}}}}, "precursor_on_the_clean_surfaces": {"Ru(0001)": {"cell": "1.01 nm², 64 atoms before the gas, 3×3 k-points and 540 eV", "doubts": ["Some of these results are doubtful; see the notes after them."], "whole_molecule": {"held_by": "9 bonds between its O and the face's Ru and 1 bond between its Ru and the face's Ru", "shortest_distances_Å": {"its O to the face's Ru": 2.13, "its Ru to the face's Ru": 2.78}, "its_most_stretched_bond": "Ru–O, by 17%", "bader_charge_of_the_bound_molecule_e": -1.9, "binding_energy_eV": {"r²SCAN+rVV10": -4.76, "rev-vdW-DF2": -4.09, "optB88-vdW": -4.15, "spread": "0.67 eV (14%)"}, "vibrations": "calculated", "desorption": {"log10_prefactor_per_second_at_250_C": 16.8, "log10_rate_constant_per_second": {"r²SCAN+rVV10": [-39.2, -28.5, -21.2], "rev-vdW-DF2": [-31.1, -21.9, -15.7], "optB88-vdW": [-31.9, -22.5, -16.2], "spread": [8.1, 6.6, 5.5]}}}, "fastest_reaction_by_r²SCAN+rVV10_at_250_C": {"equation": "RuO₄ → RuO₃* + O*", "doubts": ["Some of these results are doubtful; see the notes after them."], "sort": "scission of its Ru–O bond", "lengths_at_its_top_Å": {"Ru–O, parting": 2.31}, "bader_charge_of_the_gas's_atoms_at_its_end_e": -2.4, "reaction_energy_eV": {"r²SCAN+rVV10": -5.64, "rev-vdW-DF2": -4.83, "optB88-vdW": -4.86, "spread": "0.81 eV (14%)"}, "vibrations": "calculated", "notes_on_the_results": {"doubts": ["One of its bonds parts where no saddle was located, so its saddle is that of another stage.", "Its reaction energy is that of a lower form of the product, to which no way was calculated."]}}, "notes_on_the_results": {"doubts": ["The search for poses also met a reacted state (RuO₄ → RuO₂* + O* + O*) at about -6.7 eV in r²SCAN+rVV10, below the bound molecule and every product on the surface that is given. No path to it is given, so the molecule may be held more firmly than these values and rates suggest.", "One of its paths starts from a minimum at about -5.3 eV in r²SCAN+rVV10, which lies below the bound molecule but wasn't counted as whole. A molecule that settles there is held more firmly, and may face higher barriers, than is given."]}}, "SiOCH": {"cell": "1.45 nm², 109 atoms before the gas, 1×1 k-points and 540 eV", "doubts": ["Some of these results are doubtful; see the notes after them."], "whole_molecule": {"held_by": "1 hydrogen bond between its O and the face's H", "shortest_distances_Å": {"its O to the face's H": 2.04}, "bader_charge_of_the_bound_molecule_e": -0.03, "binding_energy_eV": {"r²SCAN+rVV10": -0.6, "rev-vdW-DF2": -0.48, "optB88-vdW": -0.69, "HSE06-D3(BJ)": -0.7, "ωB97M-V": -0.58, "spread": "0.22 eV (37%)"}, "vibrations": "calculated", "desorption": {"log10_prefactor_per_second_at_250_C": 15.4, "log10_rate_constant_per_second": {"r²SCAN+rVV10": [9.5, 10.7, 11.4], "rev-vdW-DF2": [11.0, 11.9, 12.5], "optB88-vdW": [8.5, 9.8, 10.7], "HSE06-D3(BJ)": [8.4, 9.8, 10.6], "ωB97M-V": [9.8, 10.9, 11.6], "spread": [2.6, 2.1, 1.9]}}}, "fastest_reaction_by_r²SCAN+rVV10_at_250_C": {"equation": "C–H* + RuO₄ → C–(RuO₄·H)*", "doubts": ["Some of these results are doubtful; see the notes after them."], "sort": "addition of the face's C–H to two of its oxo ligands", "lengths_at_its_top_Å": {"C–H, parting": 1.49, "H–O, forming": 1.12, "O–C, forming": 2.27}, "bader_charge_of_the_gas's_atoms_at_its_end_e": -1.21, "reaction_energy_eV": {"r²SCAN+rVV10": -1.36, "rev-vdW-DF2": -1.07, "optB88-vdW": -1.23, "HSE06-D3(BJ)": -2.16, "ωB97M-V": -2.54, "spread": "1.47 eV (108%)"}, "vibrations": "calculated", "log10_prefactor_per_second_at_250_C": 11.5, "notes_on_the_results": {"doubts": ["Its reaction energy is that of a lower form of the product, to which no way was calculated."]}}, "other_reactions": [{"equation": "O–H* + RuO₄ → O–RuO₃(OH)*", "r²SCAN+rVV10": {"reaction_energy_eV": 0.54}, "notes_on_the_results": {"doubts": ["At 250 °C its product mostly falls back."]}}], "notes_on_the_results": {"doubts": ["The search for poses also met a reacted state at about -1.7 eV in r²SCAN+rVV10, below the bound molecule and every product on the surface that is given. No path to it is given, so the molecule may be held more firmly than these values and rates suggest."]}}}, "inhibitor_on_the_clean_surfaces": {"Ru(0001)": {"cell": "1.01 nm², 64 atoms before the gas, 3×3 k-points and 510 eV", "whole_molecule": {"held_by": "1 bond between its N and the face's Ru", "shortest_distances_Å": {"its N to the face's Ru": 2.35}, "its_most_stretched_bond": "Si–N, by 5%", "bader_charge_of_the_bound_molecule_e": 0.03, "binding_energy_eV": {"r²SCAN+rVV10": -1.45, "rev-vdW-DF2": -1.1, "optB88-vdW": -1.15, "spread": "0.35 eV (24%)"}, "vibrations": "calculated", "desorption": {"log10_prefactor_per_second_at_250_C": 18.7, "log10_rate_constant_per_second": {"r²SCAN+rVV10": [1.7, 5.0, 7.2], "rev-vdW-DF2": [5.9, 8.4, 10.0], "optB88-vdW": [5.3, 7.9, 9.6], "spread": [4.2, 3.4, 2.8]}}}, "fastest_reaction_by_r²SCAN+rVV10_at_250_C": {"equation": "SiMe₃(NMe₂) → C₅H₁₄NSi* + H*, by C–H scission", "doubts": ["Some of these results are doubtful; see the notes after them."], "sort": "scission of one of its C–H bonds", "lengths_at_its_top_Å": {"C–H, parting": 1.45}, "bader_charge_of_the_gas's_atoms_at_its_end_e": -0.6, "reaction_energy_eV": {"r²SCAN+rVV10": -2.25, "rev-vdW-DF2": -1.81, "optB88-vdW": -1.68, "spread": "0.57 eV (25%)"}, "vibrations": "calculated", "log10_prefactor_per_second_at_250_C": 12.0, "notes_on_the_results": {"doubts": ["Its reaction energy is that of a lower form of the product, to which no way was calculated."]}}, "other_reactions": [{"equation": "SiMe₃(NMe₂) → SiMe₃* + NMe₂*", "doubts": ["Some of these results are doubtful; see the notes after them."], "r²SCAN+rVV10": {"reaction_energy_eV": -2.14}, "notes_on_the_results": {"doubts": ["No path was found.", "On its path the molecule comes near its periodic image, so the values include that contact.", "Its reaction energy is that of a lower form of the product, to which no way was calculated."]}}]}, "SiOCH": {"cell": "1.45 nm², 109 atoms before the gas, 1×1 k-points and 540 eV", "whole_molecule": {"held_by": "1 hydrogen bond between its N and the face's H", "shortest_distances_Å": {"its N to the face's H": 1.68}, "bader_charge_of_the_bound_molecule_e": 0.08, "binding_energy_eV": {"r²SCAN+rVV10": -0.84, "rev-vdW-DF2": -0.79, "optB88-vdW": -0.98, "HSE06-D3(BJ)": -0.88, "ωB97M-V": -0.82, "spread": "0.19 eV (23%)"}, "vibrations": "calculated", "desorption": {"log10_prefactor_per_second_at_250_C": 18.2, "log10_rate_constant_per_second": {"r²SCAN+rVV10": [9.3, 11.0, 12.2], "rev-vdW-DF2": [9.9, 11.5, 12.6], "optB88-vdW": [7.6, 9.7, 11.0], "HSE06-D3(BJ)": [8.8, 10.6, 11.8], "ωB97M-V": [9.5, 11.2, 12.3], "spread": [2.3, 1.8, 1.6]}}}, "fastest_reaction_by_r²SCAN+rVV10_at_250_C": {"equation": "O–H* + SiMe₃(NMe₂) → O–SiMe₃* + HNMe₂", "sort": "exchange of its NMe₂ with the face's O–H", "lengths_at_its_top_Å": {"O–H, parting": 1.65, "H–N, forming": 1.05, "Si–O, forming": 2.31}, "reaction_energy_with_the_by_product_in_the_gas_eV": {"r²SCAN+rVV10": -1.0, "rev-vdW-DF2": -0.93, "optB88-vdW": -1.06, "HSE06-D3(BJ)": -1.07, "ωB97M-V": -1.02, "spread": "0.14 eV (14%)"}, "desorption_barrier_of_the_by_product_eV": {"r²SCAN+rVV10": 0.41, "rev-vdW-DF2": 0.4, "optB88-vdW": 0.57, "HSE06-D3(BJ)": 0.46, "ωB97M-V": 0.45, "spread": "0.17 eV (41%)"}, "vibrations": "calculated", "log10_prefactor_per_second_at_250_C": 11.9}}}, "inhibitor_layers": {"Ru(0001)": {"form": "a layer of SiC₅H₁₄N from SiMe₃(NMe₂), held by C–Ru and N–Ru bonds (SiMe₃(NMe₂) → SiC₅H₁₄N* + ½ H₂)", "molecules_in_the_cell": 3, "molecules_per_nm2": 1.9, "height_Å": 5.4, "bonds_to_the_face": {"C–Ru": {"for_each_molecule": 3.0, "mean_Å": 2.33}, "N–Ru": {"for_each_molecule": 1.0, "mean_Å": 2.34}}, "share_of_the_face_hidden_from_above": 0.8, "widest_opening_from_above_Å": 1.8, "widest_opening_with_one_missing_Å": 7.6, "energy_of_adding_the_first_eV": {"r²SCAN+rVV10": -1.65, "rev-vdW-DF2": -1.35, "optB88-vdW": -1.29, "spread": "0.36 eV (22%)"}, "loss_by_heat": {"equation": "C₅H₁₄NSi* → CH₂* + C₄H₁₂NSi*", "doubts": ["Only the scission of one of each molecule's Si–C bonds was searched. Its other bonds may part far sooner.", "Some of these results are doubtful; see the notes after them."], "reaction_energy_eV": {"r²SCAN+rVV10": -0.73, "rev-vdW-DF2": -0.68, "optB88-vdW": -0.59, "spread": "0.14 eV (19%)"}, "vibrations": "calculated and estimated", "log10_rate_of_crossing_its_top_per_molecule_per_second": {"r²SCAN+rVV10": [10.1, 10.6, 11.0], "rev-vdW-DF2": [10.3, 10.8, 11.1], "optB88-vdW": [9.4, 10.1, 10.5], "spread": [0.9, 0.7, 0.6]}, "notes_on_the_results": {"doubts": ["By r²SCAN+rVV10 at 250 °C its product mostly falls back, so its rate of crossing is an upper limit on its decomposing by this path.", "Another proposed path, which might be lower, came to nothing in DFT.", "In C₅H₁₄NSi* → CH₂* + C₄H₁₂NSi* nothing was followed to the gas. Its products were reached by no joined path, and may still lie far above their lowest places. So the molecule may decompose nearly as fast as it crosses that top.", "Its reaction energy is that of a lower form of the product, to which no way was calculated."]}}, "loss_by_H₂": {"equation": "C₅H₁₄NSi* + H₂ → SiMe₃(NMe₂) + H*", "doubts": ["Some of these results are doubtful; see the notes after them."], "reaction_energy_with_the_by_product_in_the_gas_eV": {"r²SCAN+rVV10": 0.61, "rev-vdW-DF2": 0.45, "optB88-vdW": 0.54, "spread": "0.16 eV (26%)"}, "vibrations": "calculated", "log10_rate_per_molecule_per_second": {"r²SCAN+rVV10": [-1.6, 2.5, 4.5], "rev-vdW-DF2": [1.6, 3.6, 3.9], "optB88-vdW": [2.0, 3.4, 3.5], "spread": [3.6, 1.1, 1.0]}, "notes_on_the_results": {"doubts": ["Its path passes through a minimum at -1.14 eV in r²SCAN+rVV10, and its rate includes the wait there, with another state's vibrations standing in for that minimum's.", "This is of H₂'s binding. The face has rearranged under the bound molecule, in that 2 of its Ru–C and 1 of its Ru–H bonds parted. The binding includes that, and no barrier to it was searched for.", "This is of H₂'s binding. The bound molecule has a bond far longer than in the gas (H–H, by 31%), so it's only loosely called whole.", "The layer is crowded, in that its weakest molecule gains 0.4 eV less than a lone one in r²SCAN+rVV10. Any one molecule's loss can relieve that, so a fast loss may only thin the layer."]}}}, "SiOCH": {"form": "a layer of SiC₃H₉ from SiMe₃(NMe₂), held by Si–O bonds, in place of some of the face's H (SiMe₃(NMe₂) + H* → SiC₃H₉* + C₂H₇N)", "doubts": ["Some of these results are doubtful; see the notes after them."], "molecules_in_the_cell": 1, "molecules_per_nm2": 0.7, "height_Å": 3.1, "bonds_to_the_face": {"Si–O": {"for_each_molecule": 1.0, "mean_Å": 1.65}}, "share_of_the_face_hidden_from_above": 0.2, "widest_opening_from_above_Å": 10.4, "face's_protons_left_in_the_cell": {"O–H": 1}, "energy_of_adding_the_first_eV": {"r²SCAN+rVV10": -1.0, "rev-vdW-DF2": -0.94, "optB88-vdW": -1.09, "HSE06-D3(BJ)": -1.1, "ωB97M-V": -1.03, "spread": "0.16 eV (16%)"}, "loss_by_H₂": {"equation": "C₃H₉Si* + H₂ → C₃H₁₀Si + H*", "reaction_energy_with_the_by_product_in_the_gas_eV": {"r²SCAN+rVV10": 1.37, "rev-vdW-DF2": 1.31, "optB88-vdW": 1.5, "HSE06-D3(BJ)": 1.38, "ωB97M-V": 1.38, "spread": "0.19 eV (14%)"}, "vibrations": "calculated", "log10_rate_per_molecule_per_second": {"r²SCAN+rVV10": [-27.3, -21.4, -17.4], "rev-vdW-DF2": [-26.5, -20.7, -16.8], "optB88-vdW": [-27.1, -21.2, -17.2], "HSE06-D3(BJ)": [-27.5, -21.5, -17.5], "ωB97M-V": [-28.8, -22.6, -18.4], "spread": [2.3, 1.9, 1.6]}}, "notes_on_the_results": {"doubts": ["The layer that we call full hides 20% of the face, not counting the face's own groups, and has an opening 10.4 Å wide. One more molecule can be added, and only our criterion on its energy stops the layer there."]}}}, "precursor_on_a_full_layer": {"Ru(0001)": {"note": "These take the layer as given, though r²SCAN+rVV10 doesn't show it to stay at 150 or 250 or 350 °C.", "cell": "1.57 nm², with 163 atoms in the slab and its layer, 2×2 k-points and a cutoff of 540 eV", "doubts": ["Some of these results are doubtful; see the notes after them."], "not_searched": ["No further reaction was searched, since in the learned potential the precursor reacts freely with the face itself."], "whole_molecule": {"held_by": "bonding of its O to the face's Ru", "shortest_distances_Å": {"its O to the face's Ru": 1.97}, "height_of_its_Ru_above_the_undisturbed_layer's_highest_heavy_atom_Å": -1.5, "bader_charge_of_the_bound_molecule_e": -1.65, "binding_energy_eV": {"r²SCAN+rVV10": -2.79, "rev-vdW-DF2": -2.09, "optB88-vdW": -2.37, "spread": "0.70 eV (25%)"}, "vibrations": "estimated", "desorption": {"log10_prefactor_per_second_at_250_C": 17.7, "log10_rate_constant_per_second": {"r²SCAN+rVV10": [-15.3, -9.0, -4.7], "rev-vdW-DF2": [-7.0, -2.3, 0.9], "optB88-vdW": [-10.3, -4.9, -1.3], "spread": [8.3, 6.7, 5.6]}}}, "other_reactions": [{"equation": "RuO₄ → its products* (Ru–O parted)", "doubts": ["Some of these results are doubtful; see the notes after them."], "notes_on_the_results": {"doubts": ["No barrier was found.", "That nothing hinders its way from the gas is the learned potential's finding alone.", "The search moved inhibitors by up to 3.7 Å across the face, and the energies include that. No barrier to those moves was calculated, so the layer may block more than this shows."]}}], "notes_on_the_results": {"doubts": ["The search moved inhibitors by up to 1.5 Å across the face, and the energies include that. No barrier to those moves was calculated, so the layer may block more than this shows."]}}, "SiOCH": {"cell": "1.45 nm², with 121 atoms in the slab and its layer, 1×1 k-points and a cutoff of 540 eV", "not_searched": ["The clean face's reaction O–H* + RuO₄ → O–RuO₃(OH)* wasn't searched here."], "whole_molecule": {"held_by": "no bond or hydrogen bond, going by distances", "shortest_distances_Å": {"its Ru to the face's O": 3.45}, "height_of_its_Ru_above_the_undisturbed_layer's_highest_heavy_atom_Å": -3.1, "bader_charge_of_the_bound_molecule_e": -0.05, "binding_energy_eV": {"r²SCAN+rVV10": -0.6, "rev-vdW-DF2": -0.47, "optB88-vdW": -0.7, "HSE06-D3(BJ)": -0.69, "ωB97M-V": -0.58, "spread": "0.23 eV (38%)"}, "vibrations": "estimated", "desorption": {"log10_prefactor_per_second_at_250_C": 15.4, "log10_rate_constant_per_second": {"r²SCAN+rVV10": [9.6, 10.7, 11.5], "rev-vdW-DF2": [11.1, 11.9, 12.5], "optB88-vdW": [8.4, 9.8, 10.7], "HSE06-D3(BJ)": [8.5, 9.9, 10.7], "ωB97M-V": [9.8, 10.9, 11.6], "spread": [2.7, 2.1, 1.8]}}}, "fastest_reaction_by_r²SCAN+rVV10_at_250_C": {"equation": "[C₃H₈Si]H* + RuO₄ → [C₃H₈Si]ORuO₂(OH)*, where the inhibitor's group is in square brackets", "doubts": ["Some of these results are doubtful; see the notes after them."], "sort": "an attack at a C–H bond of the inhibitor's, whose carbon is bonded to Si", "lengths_at_its_top_Å": {"C–H, parting": 1.46, "H–O, forming": 1.12, "C–O, forming": 2.33}, "vibrations": "calculated and estimated", "log10_prefactor_per_second_at_250_C": 11.7, "notes_on_the_results": {"doubts": ["Its saddle wasn't followed down to the reactants and the products."]}}, "other_reactions": [{"equation": "C–H* + RuO₄ → C–(RuO₄·H)*"}]}}, "precursor_on_a_layer_with_one_molecule_missing": {"Ru(0001)": {"note": "These take the layer as given, though r²SCAN+rVV10 doesn't show it to stay at 150 or 250 or 350 °C.", "cell": "1.57 nm², with 142 atoms in the slab and its layer, 2×2 k-points and a cutoff of 540 eV", "not_searched": ["No further reaction was searched, since in the learned potential the precursor reacts freely with the face itself."], "whole_molecule": {"held_by": "bonding of its O to the face's Ru", "shortest_distances_Å": {"its O to the face's Ru": 1.94}, "height_of_its_Ru_above_the_undisturbed_layer's_highest_heavy_atom_Å": -1.8, "bader_charge_of_the_bound_molecule_e": -1.47, "binding_energy_eV": {"rev-vdW-DF2": -3.7, "optB88-vdW": -3.95}, "vibrations": "estimated", "desorption": {"log10_prefactor_per_second_at_250_C": 17.7, "log10_rate_constant_per_second": {"rev-vdW-DF2": [-26.2, -17.8, -12.1], "optB88-vdW": [-29.2, -20.2, -14.1]}}}, "fastest_reaction_by_r²SCAN+rVV10_at_250_C": {"equation": "RuO₄ → its products* (Ru–O parted)", "doubts": ["Some of these results are doubtful; see the notes after them."], "sort": "the reaction of a pose as DFT relaxed it", "reaction_energy_eV": {"r²SCAN+rVV10": -5.37, "rev-vdW-DF2": -4.58, "optB88-vdW": -4.74, "spread": "0.79 eV (15%)"}, "vibrations": "estimated", "notes_on_the_results": {"doubts": ["No barrier was found on the path to its product, so its rate is an upper limit.", "That nothing hinders its way from the gas is the learned potential's finding alone."]}}, "other_reactions": [{"equation": "RuO₄ → RuO₃* + O*", "doubts": ["Some of these results are doubtful; see the notes after them."], "r²SCAN+rVV10": {"reaction_energy_eV": -5.76}, "notes_on_the_results": {"doubts": ["Its saddle wasn't followed down to the reactants and the products."]}}]}, "SiOCH": "The cell holds one molecule, so this is the clean surface."}, "comparison": {"about": "These are calculated steps on ideal slabs, and no forecast of whether or where a film grows, even where the methods agree. A rule that we built on such steps called 22 of 50 published cases of selective deposition rightly (44%), where always saying “no selectivity” gets 25. What follows comes from the same states as the rates above. The precursor's uptake is how often an empty site gains it for at least a second. Where the bound molecule stays that long, every collision is assumed to count, less any that a calculated saddle before that state turns back. Otherwise it's the collisions times the chance of its likeliest reaction that leaves its central atom there. It has a range where a product can fall back or carry that atom off, or where the whole molecule, if it ignored its neighbours, would fill most sites but leaves within a second, as the further step that uses that state up takes a second or no time. Where r²SCAN+rVV10 has a by-product leave within that second, its calculated exit is the further step, and gives no range. By our own criterion the inhibitor stays where a lone molecule takes the layer's form within 100 s at 100 Pa, and then can't return to the gas within a second. A form that loses an H to a metal, or an acidic one to a bare metallic nitride's N or a metal's adsorbed O (whose hop to the metal is assumed), stays instead unless it's over 0.2 eV uphill in free energy, with that H adsorbed or gone as H₂ at 0.1 Pa, and always where we lack the H's energy. The layer is then taken to be complete, unless heat removes one of its molecules, or takes one over the top of a scission on a metal (other than a β hydrogen's), within a second, which may only thin it, and the precursor then has no rate. Nor has it where a form that wouldn't last crosses such a top, or loses one of two fragments other than H, sooner than it returns to the gas. Otherwise, where no form stays the surface is taken to be clean, though a few molecules may still break there, and where only another form does, whose layer wasn't calculated, the precursor has no rate. A layer is full by our own cut-off on what a further molecule gains, and a missing molecule's site is as it was before the inhibitor came. Further bonds, cross-links and reactions of a molecule's leftover ligands are left out, and only a few sorts of loss were searched. A form that has given off a by-product is assumed not to return, though on a hydroxylated oxide it might, by taking a neighbouring OH's proton.", "the_inhibitor's_fate": {"Ru(0001)": {"note": "These leave out a possible way of decomposing, which wasn't searched.", "r²SCAN+rVV10": ["thins or decomposes", "thins or decomposes", "thins or decomposes"], "rev-vdW-DF2": ["thins or decomposes", "thins or decomposes", "thins or decomposes"], "optB88-vdW": ["thins or decomposes", "thins or decomposes", "thins or decomposes"]}, "SiOCH": {"note": "These leave out its decomposition, which has no calculated rate.", "r²SCAN+rVV10": ["stays", "stays", "stays"], "rev-vdW-DF2": ["stays", "stays", "stays"], "optB88-vdW": ["stays", "stays", "stays"], "HSE06-D3(BJ)": ["stays", "stays", "stays"], "ωB97M-V": ["stays", "stays", "stays"]}}, "log10_of_the_precursor's_uptake_on_Ru(0001)_over_that_on_SiOCH": {"without the inhibitor": {"r²SCAN+rVV10": [13.2, 11.5, 10.2], "rev-vdW-DF2": [13.8, 11.9, 10.6], "optB88-vdW": [12.0, 10.5, 9.5], "spread": [1.8, 1.4, 1.1]}}, "at_250_C": {"the inhibitor": "By r²SCAN+rVV10, on Ru(0001) the inhibitor thins or decomposes, and on SiOCH it stays. On Ru(0001) heat breaks up a better-held molecule of the layer in very roughly 10^-11 s (C₅H₁₄NSi* → CH₂* + C₄H₁₂NSi*, -0.7 eV), though its fragments may rejoin. What that leaves can differ from the calculated gap. On Ru(0001) H₂ removes a better-held molecule of the layer in about 10^-3 s (C₅H₁₄NSi* + H₂ → SiMe₃(NMe₂) + H*, +0.6 eV), which may only thin it, as it's crowded. What that leaves can differ from the calculated gap. On SiOCH one more molecule would still lower the free energy, by about 0.4 eV, so a real layer may be denser, and may block better. On SiOCH the layer that we call full hides only 20% of the face, not counting any groups of the face's own. On SiOCH no rate is given for the layer's loss by heat.", "without the inhibitor": "By r²SCAN+rVV10, on Ru(0001) the precursor binds by 4.8 eV and stays, and is assumed to be taken up at every collision, which is an upper limit, as any barrier on its way in is left out. On SiOCH the precursor is taken up by reacting (C–H* + RuO₄ → C–(RuO₄·H)*), at about 10^-7 s⁻¹. On SiOCH a reaction whose path wasn't found could be faster. Its calculated uptake is at least tenfold faster on Ru(0001) by all 3 methods."}}, "run_times": {"about": "Measured hours of all the calculations that this pair draws on, most of which other records share. A card is a GPU.", "programs": ["dft", "dft", "PET-MAD-S 1.6.0", "simple-dftd3 1.7"], "r²SCAN+rVV10": {"core_hours": 1588.23}, "rev-vdW-DF2": {"core_hours": 125.78}, "optB88-vdW": {"core_hours": 140.99}, "HSE06-D3(BJ)": {"core_hours": 0.28, "card_hours": 0.17}, "ωB97M-V": {"core_hours": 0.76, "card_hours": 0.34}, "searches, and other runs": {"core_hours": 469.29, "card_hours": 0.15}}}